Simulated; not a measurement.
{"formula": "Fe2AsP3", "space_group": "Pm", "property": "infrared spectrum", "method": {"name": "r²SCAN, from the harmonic vibrations at Γ and the Born charges", "program": "dft", "known_error": "In our tests of r²SCAN on 200 measured infrared and Raman lines of 41 crystals, half of the frequencies were within 1.6% and nine in ten within 7%, soft ones worst, but no intensity was compared with a measurement."}, "notes": ["By symmetry, the optical modes are 10A′ + 5A″, seen in both Raman and infrared spectra.", "Only a few kinds of bond are examined in naming a mode's motion, so it may also stretch others.", "The lines are at their harmonic, transverse frequencies. Stability away from Γ wasn't calculated. Intensities are areas, averaged over directions and for a mole of the formula as it's written. A relative one has the largest as 100. Brackets give the direction of the field that is absorbed. Only the main shares of the kinetic energy are given.", "The remaining notes are on the crystal's structure and ground state.", "r²SCAN puts the magnetic metals Cr, Fe and Co too low in energy beside many of their compounds, so one that has been made can seem unstable, most of all where that element is among its competing phases."], "structure": {"cell": {"a": 5.01, "b": 2.759, "c": 5.72, "beta": 90.67}, "sites": [["Fe", "1a", 0, 0, 0], ["Fe", "1b", 0.4839, 0.5, 0.5139], ["As", "1a", 0.8254, 0, 0.3768], ["P", "1a", 0.1757, 0, 0.6466], ["P", "1b", 0.3236, 0.5, 0.1382], ["P", "1b", 0.6671, 0.5, 0.8777]], "relaxed_in": "r²SCAN", "starting_structure": "a calculated one from the Open Quantum Materials Database"}, "values": {"infrared_active_lines": 15, "strongest_line_cm-1": 314, "its_intensity_km_per_mol": 2316, "total_intensity_km_per_mol": 6402, "highest_polar_longitudinal_frequency_cm-1": 501, "lines": [{"frequency_cm-1": 166, "symmetry": "A″ (∥ b)", "relative_intensity": 2, "raman_active": true, "kinetic_energy": "As 69%, P 22%"}, {"frequency_cm-1": 224, "symmetry": "A′ (⊥ b)", "relative_intensity": 5, "raman_active": true, "kinetic_energy": "As 45%, P 29%, Fe 26%"}, {"frequency_cm-1": 237, "symmetry": "A″ (∥ b)", "relative_intensity": 4, "raman_active": true, "kinetic_energy": "P 73%, Fe 23%"}, {"frequency_cm-1": 258, "symmetry": "A′ (⊥ b)", "relative_intensity": 5, "raman_active": true, "kinetic_energy": "Fe 44%, As 41%"}, {"frequency_cm-1": 262, "symmetry": "A″ (∥ b)", "relative_intensity": 15, "raman_active": true, "kinetic_energy": "Fe 67%, P 33%", "motion": "stretches Fe–P"}, {"frequency_cm-1": 265, "symmetry": "A″ (∥ b)", "relative_intensity": 0, "raman_active": true, "kinetic_energy": "P 88%"}, {"frequency_cm-1": 294, "symmetry": "A′ (⊥ b)", "relative_intensity": 3, "raman_active": true, "kinetic_energy": "Fe 57%, P 29%", "motion": "stretches Fe–P"}, {"frequency_cm-1": 314, "symmetry": "A″ (∥ b)", "relative_intensity": 100, "raman_active": true, "kinetic_energy": "P 50%, Fe 49%", "motion": "stretches Fe–P"}, {"frequency_cm-1": 318, "symmetry": "A′ (⊥ b)", "relative_intensity": 7, "raman_active": true, "kinetic_energy": "Fe 80%, P 16%"}, {"frequency_cm-1": 331, "symmetry": "A′ (⊥ b)", "relative_intensity": 25, "raman_active": true, "kinetic_energy": "P 39%, Fe 35%, As 26%"}, {"frequency_cm-1": 390, "symmetry": "A′ (⊥ b)", "relative_intensity": 40, "raman_active": true, "kinetic_energy": "P 65%, Fe 34%", "motion": "stretches Fe–P"}, {"frequency_cm-1": 397, "symmetry": "A′ (⊥ b)", "relative_intensity": 22, "raman_active": true, "kinetic_energy": "P 82%"}, {"frequency_cm-1": 425, "symmetry": "A′ (⊥ b)", "relative_intensity": 16, "raman_active": true, "kinetic_energy": "P 82%, Fe 16%", "motion": "stretches Fe–P"}, {"frequency_cm-1": 448, "symmetry": "A′ (⊥ b)", "relative_intensity": 7, "raman_active": true, "kinetic_energy": "P 93%", "motion": "stretches P–P"}, {"frequency_cm-1": 472, "symmetry": "A′ (⊥ b)", "relative_intensity": 24, "raman_active": true, "kinetic_energy": "P 84%, Fe 15%", "motion": "stretches Fe–P"}]}, "ground_state": {"method": "r²SCAN", "program": "dft", "energy_above_hull_meV_per_atom": 29, "magnetic_order": "none"}, "notes_on_the_results": {"notes": ["The Born charges, as means over directions and each element's atoms, are −5.78 for Fe, 2.73 for As and 2.94 for P. A line's dipole needn't follow from the mean Born charges, since their principal values run from −6.80 to −4.48 for Fe, from 2.09 to 3.45 for As and from 2.21 to 3.40 for P.", "The remaining notes are on the crystal's structure and ground state.", "At its size, the gap in r²SCAN is typically 20 to 40% too narrow, by our tests, and can be under half the real one."]}, "run_times": {"this_property": ["r²SCAN DFPT Γ-point phonons, permittivity and Born charges with their ground state (6 atoms, 270 k-points, further k-points of its own for the field's response): 33 s on 16 vCPUs (AMD EPYC)."]}}